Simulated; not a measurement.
{"material": "amorphous SiO₂/largely crystalline HfO₂ with an oxide layer of 50% Gd and 50% Sm, at 3.6×10¹⁴ cations/cm²", "family": "thinner and thicker dipole layers between amorphous silica and largely crystalline hafnia", "design": {"dopant": "Sm", "codopant": "Gd", "share": 50, "cations": 4}, "added_cations_1e14_per_cm2": {"Gd": 1.81, "Sm": 1.81}, "method": "Learned potentials made this structure. NEP89 quenched the two films, and PET-MAD relaxed them, and then, with every mass set to 25 u, melted the middle of the stack at 5000 K, held it at 3200 K for 4.5 ps, cooled it to 1400 K in 9 ps and then to 100 K, and relaxed it. r²SCAN in VASP at 420 eV (PAW, Γ point, dipole correction) then relaxed it for up to 12 steps, towards 0.12 eV/Å. Atoms tagged 0 stayed where the potentials put them, and those tagged 2 moved as one body. A threshold shift is the vacuum step of a blank, which is the same stack with a layer of HfO₂, less this stack's. The learned potential is poor for open 4f shells, so it melted Y in place of Gd, and only the DFT relaxation tells the two apart. There Gd is trivalent, with its 4f electrons held in the core, so their levels are left out of the gap. The learned potential is poor for open 4f shells, so it melted Y in place of Sm, and only the DFT relaxation tells the two apart. There Sm is trivalent, with its 4f electrons held in the core, so their levels are left out of the gap. Our DFT code has no PAW file of Eu, Gd or Yb with 4f in the core, so VASP calculated these cells. The undoped ones are our DFT code's. The blank's layer has as many cations as this one. What HSE06 adds to the blank is taken from a blank with eight. No cell was tested for whether bonds still join the silica to the hafnia.", "check_against_measurements": "At this dose the method failed its check. With La, Al and Y, mean shifts from the blank were 0.165 V off, where predicting no shift gives 0.166, though the three came out in the measured order. From the stack with no layer, which wasn't the check's zero, they were 0.05 V off. The measured values were interpolated or scaled from other doses, and the other elements and quantities are unchecked at this one. Measured with Gd alone, in other stacks: about −0.35 V from a cap of unknown dose, though +0.11 V without the gate's silicon overlayer (Caraveo-Frescas et al., Applied Physics Letters, 2012). No measured shift was compared for Sm.", "limits": "There is no silicon channel, gate metal or fixed charge, and the layer was put at the interface by hand. The potentials have no explicit long-range electrostatics. PET-MAD's energies favour large dipoles more than r²SCAN's do, so it probably exaggerates differences between layers. The slab's free faces can set its gap. The melt's height is fixed by an assumed volume for each oxide, which the added thickness mostly repeats.", "note": "This is one small glass. Its step scatters from glass to glass by 0.6 to 1.2 V, depending on the layer, so only the mean of many is a prediction. A state's shares are of its weight inside VASP's PAW spheres, and another division would give other shares.", "caution": "Some of these results are doubtful; see the notes after them.", "zero_of_the_shifts": "The blank only adds HfO₂ to HfO₂, which should shift nothing, yet its vacuum step lies 0.21 ± 0.05 V from that of the stack with no layer, for an unknown cause. So the zero of these shifts is unsure by about that much, and those from the blank were mostly more negative than the measured ones.", "threshold_shift_of_all_cells_V": {"mean": -0.301, "standard_error": 0.076, "cells": 128, "mean_from_the_stack_with_no_layer": -0.088}, "r2SCAN": {"vacuum_step_hafnia_less_silica_eV": -0.633, "slab_gap_eV": 4.436, "highest_filled_state_shares": {"O": 0.95, "Si": 0.0, "Hf": 0.05, "Gd": 0.0, "Sm": 0.0}, "lowest_empty_state_shares": {"O": 0.34, "Si": 0.17, "Hf": 0.29, "Gd": 0.14, "Sm": 0.06}, "threshold_shift_V": -0.738, "largest_force_left_eV_per_angstrom": 1.017, "dopants": {"Gd": {"effective_coordination_number": 5.05, "oxygen_bond_angstrom": 2.29, "share_of_its_oxygens_on_Si": 0.45, "share_of_its_oxygens_on_Hf": 0.73}, "Sm": {"effective_coordination_number": 5.06, "oxygen_bond_angstrom": 2.31, "share_of_its_oxygens_on_Si": 0.6, "share_of_its_oxygens_on_Hf": 0.4}}, "Si_O_Si_bridges": 45, "oxygens_on_one_Si": 6, "O_O_bonds": 0}, "structure_from_the_learned_potentials": {"cell_angstrom": [10.5, 10.5, 28.0], "elements": "O O O O O O O O O Si O O Si Si O Si Si Si O O O O O O O Si O O O O O Si O O O O O O O O O O Si Si Si O Si O O O Si O O O Si Si O O Si Si Si O Si O Si Si O O Si O Si Si O Hf O O O O O O O Hf Hf O O O Hf Hf O Hf O O O Hf Hf O Hf O O O Hf O O O O O O Hf O O O O Hf O O Hf O Hf Hf O O O O Hf O Hf O O O O O Hf O Hf Hf O Hf Hf O Hf O Hf O O Gd O Gd O Sm Sm O O O O", "tags": "1001000100101011101011011101100011011110001100100000001011101111101100002221211212211121211222111111121212112122211111221221121112222212212221221111111111", "positions_angstrom": [[2.008, 1.836, 10.666], [7.977, 2.748, 6.935], [0.426, 9.484, 7.518], [3.371, 9.883, 12.432], [2.584, 2.646, 5.808], [4.185, 0.449, 6.269], [9.515, 9.741, 5.331], [1.637, 5.666, 9.938], [2.039, 4.202, 7.834], [7.746, 1.691, 8.131], [0.873, 0.285, 12.662], [6.371, 1.012, 7.674], [2.794, 0.917, 9.516], [0.568, 9.525, 5.891], [6.557, 4.033, 17.01], [5.5, 5.7, 9.492], [1.806, 6.111, 11.458], [9.56, 9.828, 8.305], [7.096, 9.342, 10.193], [1.297, 8.131, 5.394], [8.646, 5.912, 10.27], [4.639, 8.605, 10.627], [8.597, 4.931, 5.694], [0.32, 6.061, 12.067], [7.07, 2.08, 9.67], [1.4, 1.824, 12.179], [0.085, 3.268, 6.306], [4.713, 3.425, 10.588], [5.128, 3.938, 13.116], [8.351, 9.051, 7.55], [9.152, 0.88, 8.135], [5.559, 10.349, 6.927], [4.423, 1.118, 9.74], [8.554, 5.482, 12.984], [2.138, 6.81, 7.569], [2.454, 9.869, 9.943], [9.659, 9.411, 9.852], [5.867, 1.687, 12.058], [0.207, 2.811, 12.538], [9.245, 4.48, 8.278], [2.243, 1.184, 7.96], [7.773, 6.522, 7.645], [9.153, 6.317, 11.777], [3.178, 8.983, 11.101], [9.147, 3.828, 6.769], [1.614, 5.299, 5.511], [6.107, 2.547, 13.462], [8.038, 7.598, 5.308], [1.598, 0.23, 5.558], [6.657, 4.666, 8.904], [1.607, 3.85, 6.316], [4.051, 5.562, 8.828], [10.165, 6.702, 6.674], [6.602, 9.758, 5.787], [5.609, 2.027, 10.464], [1.216, 6.734, 6.234], [2.598, 1.685, 13.421], [2.943, 5.044, 12.153], [5.799, 8.672, 9.516], [2.69, 1.112, 6.391], [4.5, 4.545, 11.744], [2.39, 7.625, 11.578], [8.514, 9.289, 11.034], [6.113, 7.142, 9.196], [2.298, 10.463, 13.497], [8.066, 5.465, 8.825], [5.316, 5.772, 11.127], [8.539, 10.472, 12.086], [8.619, 6.443, 6.272], [5.19, 9.317, 8.159], [2.451, 5.576, 8.582], [8.099, 9.102, 5.938], [5.502, 3.961, 20.875], [4.032, 7.461, 22.262], [2.737, 2.214, 22.637], [3.993, 3.491, 16.825], [5.179, 9.211, 22.688], [9.383, 5.71, 18.802], [7.686, 2.683, 13.714], [8.032, 3.962, 20.685], [4.1, 5.679, 18.45], [6.619, 5.711, 21.165], [1.368, 2.214, 21.162], [1.629, 2.173, 19.019], [9.632, 7.547, 17.018], [9.561, 0.28, 16.904], [1.369, 9.213, 21.16], [0.308, 5.758, 17.267], [10.43, 2.211, 22.689], [2.995, 0.481, 18.582], [4.202, 7.772, 16.829], [2.738, 9.216, 22.634], [2.736, 5.717, 22.636], [4.032, 0.461, 22.265], [8.124, 4.097, 18.393], [4.339, 0.39, 17.008], [2.879, 3.855, 18.548], [1.633, 7.54, 17.067], [9.277, 4.535, 16.583], [1.562, 0.431, 17.125], [5.545, 9.262, 17.468], [2.782, 7.463, 20.677], [1.62, 9.182, 19.039], [5.177, 5.71, 22.687], [6.848, 5.748, 18.961], [7.986, 5.714, 22.641], [6.864, 2.221, 18.933], [5.534, 2.126, 17.269], [0.252, 3.964, 20.875], [6.868, 9.211, 19.017], [0.253, 7.463, 20.874], [10.43, 9.213, 22.688], [9.283, 7.462, 22.267], [10.407, 2.351, 15.176], [9.318, 2.346, 18.417], [5.468, 5.814, 17.013], [1.027, 5.722, 15.156], [0.249, 9.228, 17.494], [4.031, 3.96, 22.265], [8.032, 0.463, 20.683], [9.362, 9.237, 18.919], [7.988, 2.214, 22.642], [8.034, 7.462, 20.683], [0.323, 2.06, 17.1], [1.631, 5.738, 18.98], [6.62, 2.213, 21.167], [4.282, 5.668, 15.294], [4.16, 9.199, 18.938], [6.723, 7.479, 17.034], [2.782, 0.463, 20.679], [5.504, 0.463, 20.875], [9.285, 0.461, 22.266], [0.253, 0.463, 20.871], [1.367, 5.714, 21.161], [3.003, 7.48, 18.596], [5.179, 2.212, 22.692], [6.62, 9.212, 21.165], [8.225, 0.509, 18.507], [5.506, 7.462, 20.874], [9.282, 3.962, 22.269], [7.988, 9.215, 22.64], [8.206, 7.428, 18.544], [2.78, 3.963, 20.681], [10.429, 5.713, 22.69], [2.681, 7.278, 15.193], [5.313, 2.208, 14.85], [3.534, 3.654, 14.812], [2.15, 9.424, 14.676], [9.819, 4.433, 14.392], [9.299, 1.236, 13.564], [6.826, 0.414, 17.042], [8.838, 7.908, 11.832], [4.183, 2.174, 18.846], [1.394, 3.886, 17.139]]}, "structure_after_r2SCAN": {"cell_angstrom": [10.5, 10.5, 28.0], "elements": "O O O O O O O O O Si O O Si Si O Si Si Si O O O O O O O Si O O O O O Si O O O O O O O O O O Si Si Si O Si O O O Si O O O Si Si O O Si Si Si O Si O Si Si O O Si O Si Si O Hf O O O O O O O Hf Hf O O O Hf Hf O Hf O O O Hf Hf O Hf O O O Hf O O O O O O Hf O O O O Hf O O Hf O Hf Hf O O O O Hf O Hf O O O O O Hf O Hf Hf O Hf Hf O Hf O Hf O O Gd O Gd O Sm Sm O O O O", "tags": "1001000100101011101011011101100011011110001100100000001011101111101100002221211212211121211222111111121212112122211111221221121112222212212221221111111111", "positions_angstrom": [[2.004, 1.868, 10.539], [7.977, 2.748, 6.935], [0.426, 9.484, 7.518], [3.111, 9.675, 12.655], [2.584, 2.646, 5.808], [4.185, 0.449, 6.269], [9.515, 9.741, 5.331], [1.593, 5.691, 9.902], [2.039, 4.202, 7.834], [7.746, 1.691, 8.131], [0.65, 0.391, 12.404], [6.371, 1.012, 7.674], [2.805, 0.897, 9.497], [0.568, 9.525, 5.891], [6.839, 4.138, 16.37], [5.501, 5.71, 9.478], [1.737, 6.038, 11.439], [9.56, 9.828, 8.305], [7.07, 9.388, 10.159], [1.297, 8.131, 5.394], [8.651, 6.072, 10.183], [4.633, 8.68, 10.723], [8.597, 4.931, 5.694], [0.22, 6.08, 11.997], [7.075, 2.105, 9.631], [1.264, 1.91, 11.989], [0.085, 3.268, 6.306], [4.7, 3.425, 10.472], [5.156, 3.94, 12.976], [8.351, 9.051, 7.55], [9.152, 0.88, 8.135], [5.559, 10.349, 6.927], [4.433, 1.077, 9.687], [8.359, 5.573, 12.81], [2.138, 6.81, 7.569], [2.445, 9.865, 10.023], [9.648, 9.427, 9.848], [5.848, 1.657, 11.957], [0.218, 3.073, 12.126], [9.245, 4.48, 8.278], [2.243, 1.184, 7.96], [7.773, 6.522, 7.645], [9.061, 6.447, 11.706], [3.136, 8.954, 11.182], [9.147, 3.828, 6.769], [1.614, 5.299, 5.511], [6.093, 2.562, 13.323], [8.038, 7.598, 5.308], [1.598, 0.23, 5.558], [6.657, 4.666, 8.904], [1.607, 3.85, 6.316], [4.051, 5.562, 8.828], [10.165, 6.702, 6.674], [6.602, 9.758, 5.787], [5.597, 2.027, 10.386], [1.216, 6.734, 6.234], [2.432, 1.662, 13.271], [2.889, 4.968, 12.08], [5.76, 8.699, 9.548], [2.69, 1.112, 6.391], [4.467, 4.516, 11.651], [2.397, 7.528, 11.613], [8.479, 9.388, 11.012], [6.07, 7.173, 9.211], [1.923, 10.532, 13.424], [8.066, 5.465, 8.825], [5.263, 5.784, 11.1], [8.471, 10.583, 12.018], [8.619, 6.443, 6.272], [5.19, 9.317, 8.159], [2.451, 5.576, 8.582], [8.099, 9.102, 5.938], [5.578, 4.056, 20.23], [4.108, 7.556, 21.617], [2.812, 2.31, 21.992], [4.338, 3.846, 16.373], [5.255, 9.306, 22.043], [9.447, 5.816, 18.128], [7.666, 2.709, 13.637], [8.107, 4.058, 20.04], [4.185, 5.881, 17.903], [6.694, 5.806, 20.521], [1.444, 2.309, 20.518], [1.689, 2.379, 18.429], [9.759, 7.551, 16.322], [9.593, 0.348, 16.126], [1.445, 9.308, 20.515], [0.451, 5.871, 16.696], [10.506, 2.306, 22.044], [3.056, 0.564, 17.977], [4.262, 7.99, 16.199], [2.813, 9.311, 21.99], [2.811, 5.812, 21.991], [4.108, 0.556, 21.62], [8.243, 4.126, 17.848], [4.414, 0.452, 16.472], [3.082, 3.993, 17.987], [1.728, 7.583, 16.458], [9.73, 4.223, 16.244], [1.586, 0.632, 16.621], [5.624, 9.347, 16.87], [2.858, 7.558, 20.033], [1.687, 9.272, 18.357], [5.253, 5.806, 22.043], [6.934, 5.796, 18.358], [8.062, 5.809, 21.997], [6.915, 2.278, 18.311], [5.612, 2.209, 16.643], [0.328, 4.059, 20.231], [6.956, 9.328, 18.394], [0.329, 7.558, 20.23], [10.506, 9.308, 22.043], [9.359, 7.558, 21.623], [10.661, 2.316, 14.631], [9.381, 2.296, 17.921], [5.575, 5.804, 16.48], [1.284, 5.664, 14.604], [0.411, 9.325, 16.698], [4.107, 4.055, 21.621], [8.108, 0.558, 20.038], [9.464, 9.312, 18.116], [8.064, 2.31, 21.998], [8.109, 7.557, 20.039], [0.391, 2.298, 16.61], [1.691, 5.772, 18.331], [6.695, 2.308, 20.523], [4.311, 5.814, 14.831], [4.255, 9.296, 18.37], [6.804, 7.559, 16.454], [2.858, 0.558, 20.034], [5.58, 0.558, 20.231], [9.36, 0.556, 21.621], [0.329, 0.558, 20.227], [1.443, 5.809, 20.517], [3.111, 7.638, 17.967], [5.254, 2.307, 22.047], [6.696, 9.307, 20.52], [8.297, 0.525, 17.862], [5.582, 7.557, 20.23], [9.358, 4.057, 21.624], [8.063, 9.31, 21.996], [8.295, 7.513, 17.877], [2.855, 4.058, 20.036], [10.505, 5.808, 22.045], [2.8, 7.397, 14.578], [5.239, 2.186, 14.64], [3.214, 3.96, 14.555], [1.4, 9.511, 14.554], [9.878, 4.354, 13.829], [9.066, 0.912, 13.926], [6.926, 0.485, 16.345], [8.817, 8.029, 11.846], [4.224, 2.276, 18.185], [1.798, 3.897, 16.424]]}, "notes_on_the_results": {"known_limit": "Where our DFT code holds a lanthanide's 4f shell in the core, it uses pslibrary's PAW files with an added f projector. That projector was set by agreement with VASP, so a repeat in VASP isn't wholly independent. "}, "run_times": ["melt and quench of 2 cells with the learned potential PET-MAD, 64 runs (154 atoms): 2,703 to 4,880 s each on 4 vCPUs (AMD EPYC).", "r²SCAN relaxation in VASP, 128 runs (154 atoms): 825 to 3,685 s each on 16 vCPUs (AMD EPYC, Intel Xeon).", "HSE06 single point in VASP, 4 runs (154 atoms): 1,452 to 1,565 s each on 16 vCPUs (AMD EPYC)."]}